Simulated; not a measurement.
{"formula": "Mg2Rh4InGe", "space_group": "P4/mmm", "property": "optical response and colour of a metal", "method": {"name": "r²SCAN", "program": "dft", "known_error": "In our tests on 21 metals, its reflectance near 633 nm missed the measured one by 4 percentage points in the median, but by 19 to 28 in copper, TiN and AuAl₂, and in an earlier test by 38 in VN."}, "notes": ["The spectrum is that of independent particles, without local fields or spin–orbit coupling. The free electrons' damping isn't calculated, but taken as 0.1 eV. The transitions between bands are smeared by 0.1 eV, and their lifetimes, which would smooth peaks and dips, are left out.", "A reflectance is a flat surface's at normal incidence, and the colour is that of its mirror reflection in daylight. They and ε are means over polarisations. The film is free-standing and has that mean ε, and the sunlight is AM1.5G. The sphere is far smaller than the wavelength, and a value for a range is a mean over photon energy.", "The lowest plasmon is taken as the first energy at which ε₁ rises through zero with an ε₂ under 2, or under 5 if that zero is sharp. The strongest peak of energy loss can lie far higher. Over 8 eV ε₁ often grazes zero, so the plasmon can be many eV wide, and another zero could have counted. Its energy hasn't been tested against measurement."], "values": {"unscreened_plasma_energy_of_free_electrons_eV": 4.39, "least_unscreened_plasma_energy_over_polarisations_eV": 4.12, "polarisation_of_plasmon_and_onset": "none, as they are those of the mean ε", "lowest_plasmon_eV": 17.8, "interband_onset_eV": null, "reflectance_percent": {"450 nm": 46, "550 nm": 53, "633 nm": 52, "650 nm": 52}, "permittivity_at_633_nm": {"ε1": 1.4, "ε2": 19}, "interband_ε2": {"0.5 eV": 22, "0.75 eV": 20, "1 eV": 24, "1.25 eV": 26, "1.5 eV": 23, "2 eV": 19, "3 eV": 12, "5 eV": 8.8}, "colour_CIELAB": {"L*": 78, "a*": -3, "b*": 6, "C*": 7}, "sunlight_absorbed_by_an_opaque_piece_percent": 46, "daylight_through_a_10_nm_film_percent": 25, "width_of_hyperbolic_range_eV": 0.0, "absorption_of_a_small_sphere_in_water_um2_per_um3": {"400 to 700 nm": 17, "700 to 1350 nm": 5.6}, "mean_interband_ε2_from_800_to_2500_nm": 23}, "structure": {"cell": {"a": 4.346, "c": 6.224}, "sites": [["Mg", "1a", 0, 0, 0], ["Mg", "1d", 0.5, 0.5, 0.5], ["Rh", "4i", 0, 0.5, 0.2351], ["In", "1b", 0, 0, 0.5], ["Ge", "1c", 0.5, 0.5, 0]], "relaxed_in": "r²SCAN", "starting_structure": "a guess, made by putting other elements into another crystal's structure, and relaxing or resizing it with learned potentials"}, "ground_state": {"method": "r²SCAN", "program": "dft", "energy_above_hull_meV_per_atom": 0, "magnetic_order": "none"}, "notes_on_the_results": {"notes": ["The free electrons' plasma energy is 4.39 eV (4.5 across c and 4.1 along c). The mean ε₁ first rises through zero at 0.85 eV, but with an ε₂ of 25 that is too damped to count as a plasmon. The lowest zero that is sharp, or has little loss, is the plasmon at 17.80 eV.", "Up to 8 eV, the mean ε₂ of the transitions between bands has local peaks of 26 at 1.2 eV and 8.9 at 5.0 eV. It is already over 1 at 0.3 eV, the lowest energy that is looked at, so no onset is given. A clear window, in which it stays under 1 just above the plasmon, is looked for only where the plasmon lies under 5 eV.", "Between 0.5 and 5 eV, a small sphere of it in water absorbs with its most prominent peak at 4.04 eV, where its cross-section for each volume is 59 μm² per μm³ and ε is −0.75 + 5.9i for the polarisation that absorbs most. The sphere's plasmon needs ε₁ near −3.5 and a small ε₂.", "From 4.90 eV to 5.19 eV, ε₁ is negative for one polarisation and positive for another, and that is the widest of several such stretches. But to count as hyperbolic it has to be larger in size than ε₂ in both, and no such range is 0.05 eV wide. Within that stretch it comes nearest at 5.03 eV, where ε is 1.6 + 9.3i across c and −1.1 + 7.2i along c."]}, "run_times": {"this_property": ["r²SCAN single point with independent-particle optics (8 atoms, 490 k-points, 57 empty bands, k·p interpolation between the k-points): 17 min on 4 vCPUs (AMD EPYC)."]}}